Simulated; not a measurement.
{"property": "XPS core-level shifts at a defect", "host": "rhombohedral LaAlO₃", "formula": "LaAlO3", "space_group": "R-3c", "defect": "Hf on a site of Al", "symbol": "Hf_Al(+1)", "charge": 1, "series": ["Core-level shifts of the host's atoms around a guest on a site of Al in rhombohedral LaAlO₃"], "method": "Every value is calculated by DFT, and not measured, in the plane-wave PAW program VASP 6.6.1. The cell has 160 sites, on a lattice from r²SCAN in our DFT code, with one mean-value k-point, a cutoff of 410 eV and the PAW files Al_GW, Hf_sv_GW, La and O. The start is the lowest state of this charge in an earlier search of many sites, shapes and spins, in r²SCAN and HSE06. Its relaxation is in the meta-GGA r²SCAN, as a closed shell. That state's bonds, charges and core levels are used to choose at most three atoms, within 5.5 Å of the defect. On that structure, r²SCAN, the screened hybrid HSE06 and the GGA PBEsol give each one's binding energy as the difference of two total energies (ΔSCF), without and with a whole core hole. Its electron leaves the cell, the valence electrons relax, and the atoms and the other core electrons are held. The hole has no spin, and there is no spin–orbit coupling. Such an energy holds a constant of the PAW file, so only its shift is given, from a reference in the same supercell. Our own code aligns each cell with the perfect one by its far atoms' core levels, and takes out the potential of a charged defect's images, as Kumagai and Oba's point charges (Phys. Rev. B 89, 195205) in the crystal's calculated static permittivity. Bader charges are from critic2, with the smooth valence density summed in the whole density's basins, so they can differ from all-electron ones. The warm-ups start from neutral atoms' density, which in a charged cell draws a harmless warning from VASP's mixer (BRMIX).", "definitions": "A positive shift is to a higher binding energy. It's that between two peaks of one sample, with one Fermi level, in the limit of few defects. A defect that moves the Fermi level also moves all the peaks together, which isn't counted. A charged defect's own potential is counted, with no screening by free carriers or by a nearby defect of the other sign. The initial-state part is from the Kohn–Sham core level in the ground state, and the screening part is the rest, which is negative where the electrons screen the hole better than at the reference. The final state is the one that an SCF with a closed shell reached, and there are no satellites, widths or intensities. Few atoms lie beside a dilute defect, so a shift doesn't show that its peak could be seen. A small v is a vacancy.", "lab_check": "This method missed its lab check, whose mark was a mean miss of 25%. On 36 shifts of a host's atom with one or two known bonds changed, r²SCAN's mean miss was 0.63 eV, or 56% of the measured shifts' mean size (59% in HSE06 and 52% in PBEsol). Of the 34 that were measured at 0.3 eV or more, it gave 33 the right sign and 1 almost no shift, but it gave the smaller shift of Si–H in silicon the wrong sign. All are lines of O, C, Si, Ge or As, so no metal's line was checked, and none was measured at a lone defect in a bulk crystal. They are of the same bond at a surface, at an interface or in a film, where its strain, screening and charge differ. Our shift was too large in 13 of the 14 where our defect was charged (mostly O–H), and too small in 15 of the 22 where it was neutral. On 6 shifts between two forms of a guest, mostly in heavily doped or implanted samples, r²SCAN's mean miss was 2.55 eV (89%), with every sign right. Most of that miss is from two shifts in SiO₂ between forms of opposite charge, which it made about 2.5 times too large.", "known_error": "In our tests in r²SCAN, a cell about twice as large moved 35 shifts at 16 charged defects by a mean 0.02 eV (1.5% of their mean size) and at most 0.08, and 12 shifts at 6 neutral ones by a mean 0.04 eV (6%) and at most 0.15, at a deep defect in silicon. A cutoff of 600 eV with harder PAW files for the light elements moved 20 shifts by a mean 0.01 eV (0.7%). Like atoms' core levels in the perfect cells differ by up to 0.04 eV, and mostly by under 0.01, so a shift of under 0.1 eV means little. Searching 61 defects again, with three times the random moves, found a lower state at 7 of their 183 stable charges (4%).", "notes": ["Hf's own line isn't given, as this defect is the reference for Hf's other forms in this crystal.", "In our tests on a few gas molecules, the frozen core of this PAW file for Al put two Al 2p shifts a mean 0.15 eV (12%) off all-electron ΔSCF's in PySCF."], "lines": [{"line": "O 1s", "atom": "O3", "which": "the O whose bonds the defect changes most, or one of several such, which is on or near a site of its own, 2.0 Å from the nearest part of the defect", "neighbours_in_r²SCAN": "1 Al at 1.85 Å, 1 Hf at 2.02 Å and 4 La at 2.53 to 3.01 Å", "Bader_charge_in_r²SCAN_e": -1.45, "against": "the line of O in the perfect crystal", "shift_eV": {"r²SCAN": 0.42, "HSE06": 0.46, "PBEsol": 0.38}, "agreement_between_methods": "The three methods agree on the sign. They span 0.08 eV, or 19% of their mean size.", "parts_in_r²SCAN_eV": {"initial_state": 0.52, "screening": -0.1}, "alignment_and_images_included_in_r²SCAN_eV": 0.19, "reference_sites_in_r²SCAN": [{"neighbours": "2 Al at 1.90 Å and 4 La at 2.52 to 2.85 Å", "Bader_charge_e": -1.55}]}, {"line": "Al 2p", "atom": "Al17", "which": "of the Al at and around the defect, the one with the largest initial-state shift, which is on or near a site of its own, 5.4 Å from the nearest part of the defect", "neighbours_in_r²SCAN": "6 O at 1.90 to 1.91 Å", "Bader_charge_in_r²SCAN_e": 2.52, "against": "the line of Al in the perfect crystal", "shift_eV": {"r²SCAN": 0.09, "HSE06": 0.09, "PBEsol": 0.09}, "agreement_between_methods": "The three methods agree that it's within 0.1 eV of zero. They span 0.00 eV.", "parts_in_r²SCAN_eV": {"initial_state": 0.09, "screening": 0.0}, "alignment_and_images_included_in_r²SCAN_eV": 0.17, "reference_sites_in_r²SCAN": [{"neighbours": "6 O at 1.90 Å", "Bader_charge_e": 2.52}]}], "structure_in_r²SCAN": {"shape": "One Hf lies on a 6-fold site of Al, with 6 O at 2.02 Å.", "largest_force_eV_per_Å": 0.04, "triplet_above_the_closed_shell_at_this_structure_and_k_point_eV": 4.64, "nearest_and_most_shifted_atoms": {"columns": "atom, x, y and z (Å from the defect's middle), Bader charge (e), and initial-state shift (eV; Al 2p, La 3d and O 1s) from its own site in the perfect crystal, or for one of the defect's own atoms from its reference", "rows": ["Hf1 0.000 0.000 0.000 +2.52 –", "O2 -0.241 1.645 1.144 -1.45 +0.52", "O3 -1.288 -1.027 1.165 -1.45 +0.52", "O4 0.242 -1.645 -1.145 -1.45 +0.51", "O5 -1.546 0.598 -1.152 -1.45 +0.51", "O6 1.290 1.027 -1.166 -1.45 +0.51", "O7 1.547 -0.598 1.151 -1.45 +0.51", "La8 0.000 0.000 3.370 +2.15 +0.18", "La9 0.001 0.000 -3.370 +2.15 +0.18", "La10 -2.774 1.590 1.122 +2.15 +0.16", "La11 -0.011 3.198 -1.121 +2.15 +0.16", "La12 0.012 -3.198 1.120 +2.15 +0.16", "La13 2.774 -1.590 -1.122 +2.15 +0.16", "La14 -2.765 -1.610 -1.120 +2.15 +0.16", "La15 2.766 1.610 1.119 +2.15 +0.16", "Al16 -2.722 1.560 -2.212 +2.52 +0.01", "Al17 -2.686 4.658 0.003 +2.52 +0.09"]}, "primitive_cell_Å": ["-2.6844 1.5498 4.3704", "-2.6844 -1.5498 -4.3704", "0.0000 -3.0997 4.3704"], "supercell_matrix": [[-1, 1, -1], [-1, 1, 3], [3, 1, -1]], "nearest_image_Å": 13.1}, "run_times": ["r²SCAN relaxation in VASP, with core levels and a triplet's single point (160 atoms): 1,157 s on 16 vCPUs (AMD EPYC).", "r²SCAN relaxation of the perfect cell in VASP, with core levels (160 atoms): 335 s on 16 vCPUs (Intel Xeon).", "r²SCAN single point in VASP, and its Bader charges in critic2, 2 runs (160 atoms): 338 to 440 s each on 16 vCPUs (AMD EPYC, Intel Xeon).", "r²SCAN single points without a core hole and with each, in VASP, from a semilocal warm-up, 3 runs (160 atoms): 584 to 1,230 s each on 16 vCPUs (AMD EPYC, Intel Xeon).", "HSE06 single point without a core hole, in VASP, from a semilocal warm-up, 2 runs (160 atoms): 1,939 to 2,750 s each on 16 vCPUs (AMD EPYC).", "HSE06 single point with a core hole, in VASP, from a semilocal warm-up, 4 runs (160 atoms): 1,308 to 2,418 s each on 16 vCPUs (AMD EPYC, Intel Xeon).", "PBEsol single points without a core hole and with each, in VASP, from a semilocal warm-up, 3 runs (160 atoms): 439 to 584 s each on 16 vCPUs (AMD EPYC).", "PBEsol single point without a core hole, in VASP, from a semilocal warm-up (160 atoms): 353 s on 16 vCPUs (AMD EPYC)."]}